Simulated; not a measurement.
{"material": "amorphous SiO₂", "defect": "Mg in place of Si", "method": "These results are calculated by density functional theory, in the hybrid HSE06 unless a key names another functional. The film is modelled by 6 periodic cells, with no surface, which were chosen from 12 for a low energy, a wide gap and few dangling bonds. First the learned potential PET-MAD-S 1.6 quenched them from the melt at about 80 K/ps, with springs to keep hot anions from pairing. r²SCAN then aged each by keeping whichever of over 100 local disturbances lowered it, and r²SCAN+rVV10 relaxed it to zero stress. Plain r²SCAN then relaxed its atoms once more. Each site is a random Si atom of a cell. The film only relaxes about the defect, and isn't melted or annealed with it, so an impurity that was there during growth may be bonded otherwise. Our plane-wave PAW DFT code relaxed each charge at fixed volume and spin, first in r²SCAN (500 eV) from distorted starts and from the neighbouring charges' structures, and then in HSE06 (450 eV) from the best of those, at the k-point (¼, ¼, ¼), with Γ too for the band edges. Spin–orbit coupling and zero-point motion are left out. Charged cells have Kumagai and Oba's correction, and vertical levels that of Gake et al., both in our own code, with the film's dielectric constants from perturbation theory in r²SCAN, at Γ in one to three of its cells.", "known_error": "In our tests, mostly on vacancies, H and main-group guests in oxides and nitrides, a site's thermodynamic level in HSE06 moved by 0.05 eV in VASP at the same structures (root mean square), by 0.2 in a cell four times as large, and by 0.2 with 60% more starts, which moved a mean of six sites by 0.1. Most hardly moved, and a few by 1 eV or more. Those starts moved HSE06's vertical levels by 0.4 eV, and formation energies in both HSE06 and r²SCAN by 0.2, apart from two sites in Si₃N₄. Where we compared them, HSE06's gaps of such cells lay from about 1.5 eV under measured ones (SiO₂ and AlN) to about 1 over (Nb₂O₅), so whether a level near an edge is in a real film's gap isn't settled.", "check_against_measurements": "In HSE06, eleven vertical levels in amorphous oxides were 0.9 eV from measured absorption, photoemission and detrapping energies (root mean square), which misses our bar of 0.6, though an absorption also has the attraction that these leave out. The error in a change was 1.2 eV, against 2.1 for predicting none. HSE06's thermodynamic levels in two silicate glasses failed against redox potentials in melts: under 80% of pairs were in order, and changes were worse than predicting none. A melt compensates each charge and these cells don't, and the errors follow the defect's charge, by about 1 eV for each unit.", "warnings": ["Some of these results are doubtful; see the notes after them."], "definitions": "A level is the Fermi level at which two relaxed charges are equal in energy, whatever barrier lies between them. A vertical level keeps the atoms of its first charge, and has no attraction between electron and hole. Each method's edges are its own highest filled and lowest empty levels of the same cell with nothing added. They can be tail states, and they and the film's own traps can lie on the miscoordinated atoms that a fast quench leaves. U is the level at which a charge gains an electron less that at which it loses one. It is given only at sites where every carrier is on or beside the defect, and the spin on the Mg changes in both steps with no bond between anions made or broken, so its mean needn't be the difference of the mean levels. A carrier counts as spread if under about half of it lies in a sphere of 15 atoms' volume. So small a cell can't hold a shallow, hydrogen-like state. A state with no unpaired electron is spin-restricted. Each method has its own state of each charge, which is the lowest that it found, except that one with a spread carrier has to be 0.7 eV lower to count, and one with a carrier trapped elsewhere 0.5 eV. Charges that weren't tried can be lower, as the film itself can trap further carriers. A bond is any contact within 0.45 Å of the covalent radii's sum that no third atom bridges at over 80°. Formation energies have the Fermi level at the method's own valence edge, and exchange atoms with hcp Mg and Si. They leave out what the glass itself gained, where undoing the defect shows a gain. If the Mg held all the change, its formal valence would be the charge plus 4. An atom's spin or share is that in its Voronoi cell.", "charges_tried": ["0", "−1", "−2"], "site": "1 of 6", "place_angstrom": [7.53, 11.69, 10.82], "bonds_of_the_Si_that_was_there_in_r2scan": "O at 1.60, O at 1.61, O at 1.62, O at 1.64 Å", "the_host_cells_atoms_by_number_of_bonds_in_r2scan": {"O": {"2": 72}, "Si": {"4": 36}}, "structure_before_relaxing_made_from_the_r2scan_host": {"lattice_angstrom": [[11.376, -0.183, 0.083], [-0.183, 11.779, 0.377], [0.083, 0.377, 11.96]], "positions_angstrom": {"O1": [1.97, 9.82, 11.91], "O2": [2.3, 9.64, 4.19], "O3": [10.48, 2.21, 10.49], "O4": [1.3, 4.61, 3.98], "O5": [5.87, 3.27, 6.01], "O6": [4.55, 8.43, 3.78], "O7": [4.61, 11.02, 4.01], "O8": [11.03, 9.3, 10.87], "O9": [1.16, 7.24, 3.78], "O10": [1.61, 10.75, 9.49], "O11": [3.93, 6.27, 11.7], "O12": [4.97, 10.13, 6.44], "O13": [10.45, 5.49, 7.13], "O14": [9.49, 6.19, 12.12], "O15": [6.29, 6.56, 4.25], "O16": [8.74, 8.62, 4.32], "O17": [3.85, 6.69, 9.14], "O18": [0.23, 9.35, 2.57], "O19": [5.28, 1.68, 1.22], "O20": [6.49, 10.69, 10.13], "O21": [9.2, 9.83, 6.56], "O22": [8.81, 4.47, 2.39], "O23": [4.32, 10.02, 8.95], "O24": [0.41, 2.1, 4.07], "O25": [6.4, 5.69, 6.76], "O26": [2.71, 11.08, 7.15], "O27": [5.01, 6.68, 1.91], "O28": [6.47, 3.86, 8.61], "O29": [10.86, 10.85, 0.69], "O30": [0.01, 9.15, 5.22], "O31": [6.12, 5.9, 10.27], "O32": [1.33, 6.48, 8.06], "O33": [1.57, 1.25, 7.79], "O34": [4.58, 4.18, 1.63], "O35": [8.68, 10.7, 11.4], "O36": [2.53, 0.57, 12.23], "O37": [7.26, 2.81, 3.79], "O38": [0.4, 1.68, 1.44], "O39": [8.39, 0.94, 9.36], "O40": [8.34, 3.88, 6.79], "O41": [9.13, 7.06, 2.36], "O42": [0.98, 3.34, 6.29], "O43": [11.14, 4.56, 11.08], "O44": [3.51, 9.99, 1.9], "O45": [5.22, 8.38, 10.73], "O46": [10.27, 3.97, 5.01], "O47": [10.62, 11.44, 3.35], "O48": [2.98, 8.46, 7.41], "O49": [6.85, 8.41, 2.46], "O50": [8.49, 4.7, 10.19], "O51": [8.59, 6.02, 5.35], "O52": [1.84, 8.19, 9.87], "O53": [10.85, 8.11, 7.69], "O54": [10.34, 6.46, 9.56], "O55": [6.0, 0.86, 5.24], "O56": [10.48, 1.89, 7.87], "O57": [2.49, 5.82, 1.98], "O58": [6.36, 3.37, 11.1], "O59": [7.77, 2.43, 1.17], "O60": [2.82, 2.29, 1.79], "O61": [9.56, 1.97, 2.91], "O62": [0.11, 10.85, 7.28], "O63": [9.08, 9.69, 2.03], "O64": [10.58, 11.65, 9.97], "O65": [0.95, 3.55, 8.92], "O66": [7.04, 0.82, 11.59], "O67": [11.23, 5.51, 2.11], "O68": [4.67, 2.54, 3.69], "O69": [4.29, 10.86, 11.42], "O70": [7.08, 10.49, 5.05], "O71": [1.66, 2.88, 11.32], "O72": [7.17, 8.11, 6.27], "Si73": [8.43, 8.43, 2.76], "Si74": [10.99, 1.27, 2.9], "Si75": [2.52, 7.44, 8.6], "Si76": [9.83, 5.47, 10.72], "Si77": [10.29, 10.69, 11.25], "Si78": [1.83, 1.63, 0.7], "Si79": [5.08, 9.95, 10.34], "Si80": [6.75, 4.14, 7.05], "Si81": [5.96, 2.37, 4.67], "Si82": [9.43, 4.84, 6.08], "Si83": [3.73, 9.78, 3.46], "Si84": [5.6, 11.08, 5.29], "Si85": [8.33, 2.94, 2.59], "Si86": [7.11, 6.62, 5.65], "Si87": [11.09, 6.58, 8.14], "Si88": [2.96, 10.51, 0.49], "Si89": [1.41, 11.43, 8.04], "Si90": [4.35, 2.66, 2.11], "Si91": [10.75, 9.39, 6.72], "Si92": [0.4, 3.38, 10.44], "Si93": [3.75, 9.9, 7.46], "Si94": [4.8, 6.82, 10.46], "Si95": [0.4, 3.55, 4.8], "Si96": [1.25, 9.54, 10.5], "Si97": [0.92, 8.83, 3.95], "Si98": [9.98, 1.26, 9.28], "Si99": [6.57, 1.88, 0.26], "Si100": [9.66, 5.68, 1.75], "Si101": [1.19, 5.85, 2.94], "Si102": [0.66, 2.57, 7.66], "Si103": [8.03, 9.31, 5.59], "Si104": [5.67, 7.51, 3.1], "Si105": [10.56, 10.31, 2.19], "Si106": [3.94, 5.63, 1.33], "Si107": [6.88, 4.48, 10.05], "Mg108": [7.53, 11.69, 10.82]}}, "gap_in_hse06_ev": 7.56, "gap_in_r2scan_ev": 6.42, "levels": [{"charges": "0/−1", "above_valence_edge_in_hse06_ev": 2.84, "below_conduction_edge_in_hse06_ev": 4.72, "above_valence_edge_in_r2scan_ev": 1.73, "notes_on_hse06": ["Here the spin changes on the atoms beside the Mg, and hardly on the Mg itself."]}, {"charges": "−1/−2", "above_valence_edge_in_hse06_ev": 3.79, "below_conduction_edge_in_hse06_ev": 3.77, "above_valence_edge_in_r2scan_ev": 3.03, "notes_on_hse06": ["Here the spin changes on the atoms beside the Mg, and hardly on the Mg itself."]}], "vertical_levels": [{"from_charge": "0", "to_charge": "−1", "above_valence_edge_in_hse06_ev": 7.61, "below_conduction_edge_in_hse06_ev": -0.04, "notes_on_hse06": ["Here it lies within the conduction band."]}, {"from_charge": "−1", "to_charge": "0", "above_valence_edge_in_hse06_ev": 1.24, "below_conduction_edge_in_hse06_ev": 6.32}, {"from_charge": "−1", "to_charge": "−2", "above_valence_edge_in_hse06_ev": 5.48, "below_conduction_edge_in_hse06_ev": 2.08}, {"from_charge": "−2", "to_charge": "−1", "above_valence_edge_in_hse06_ev": 2.66, "below_conduction_edge_in_hse06_ev": 4.9}], "states_in_hse06": [{"charge": "0", "unpaired_electrons": 0, "carriers": "on or beside the defect", "lowest_of_the_charges_tried_at_fermi_levels": "below 2.84 eV", "formation_energy_in_r2scan_ev": 6.45, "bonds_of_the_added_Mg": "O at 1.82, O at 1.89, O at 2.12, O at 2.14 Å", "new_bonds_between_anions": ["O39–O66 at 1.46 Å"], "other_minima": [{"uncorrected_energy_over_this_in_hse06_ev": 0.34, "unpaired_electrons": 0}, {"uncorrected_energy_over_this_in_hse06_ev": 0.45, "unpaired_electrons": 2}], "unpaired_electrons_tried_in_either_method": [0, 2], "starts": {"HSE06": 4, "r²SCAN": 16}, "largest_force_ev_per_angstrom": 0.041, "relaxed_positions_of_atoms_that_moved_over_0.15_angstrom": {"O1": [2.16, 9.94, 11.71], "O3": [11.13, 1.77, 10.9], "O4": [1.25, 4.71, 4.19], "O5": [6.18, 3.07, 5.98], "O6": [4.48, 8.54, 3.4], "O8": [11.12, 9.25, 10.97], "O9": [1.3, 7.29, 3.72], "O10": [1.26, 10.95, 9.43], "O11": [3.87, 6.11, 11.72], "O12": [4.99, 10.35, 6.61], "O13": [10.35, 5.82, 6.9], "O14": [9.68, 6.22, 12.06], "O15": [5.99, 6.66, 4.33], "O16": [8.61, 8.23, 4.38], "O17": [3.63, 6.54, 9.16], "O18": [0.15, 9.44, 2.78], "O19": [5.77, 1.59, 1.16], "O20": [6.48, 10.3, 9.79], "O21": [9.12, 9.75, 6.44], "O22": [8.89, 4.75, 2.43], "O23": [3.98, 10.19, 9.07], "O24": [0.5, 2.19, 4.23], "O25": [6.22, 5.53, 6.73], "O26": [2.53, 10.96, 7.07], "O27": [5.06, 6.53, 1.87], "O29": [10.72, 10.72, 0.89], "O30": [0.07, 8.99, 5.36], "O31": [6.01, 5.95, 10.16], "O32": [1.29, 6.61, 7.84], "O33": [1.5, 1.29, 7.57], "O34": [4.74, 4.03, 1.54], "O35": [8.67, 9.68, 11.97], "O36": [2.71, 0.73, 11.8], "O37": [7.66, 2.75, 3.75], "O38": [0.83, 1.49, 1.61], "O39": [8.46, 1.87, 10.16], "O40": [8.43, 3.99, 7.0], "O41": [9.42, 7.32, 2.16], "O42": [0.6, 3.46, 6.54], "O43": [10.96, 4.31, 11.04], "O44": [3.32, 10.39, 1.91], "O45": [4.9, 8.31, 10.67], "O47": [10.6, 11.63, 3.52], "O48": [3.2, 8.42, 7.36], "O49": [6.91, 8.24, 2.38], "O50": [8.44, 4.88, 10.15], "O51": [8.29, 5.8, 5.21], "O52": [1.8, 8.35, 9.65], "O53": [10.76, 8.27, 7.86], "O54": [10.5, 6.32, 9.5], "O55": [6.42, 0.73, 5.09], "O56": [10.44, 1.8, 8.41], "O57": [2.61, 5.56, 2.13], "O58": [6.4, 3.53, 11.13], "O59": [8.08, 2.74, 1.08], "O60": [3.26, 1.94, 1.8], "O61": [10.01, 2.34, 2.62], "O62": [-0.08, 10.97, 7.15], "O63": [8.95, 9.93, 2.58], "O64": [9.64, 11.45, 10.47], "O65": [1.11, 3.42, 9.1], "O66": [7.74, 1.21, 11.25], "O68": [5.09, 2.46, 3.61], "O69": [4.58, 10.83, 11.53], "O70": [6.94, 10.13, 4.96], "O71": [1.9, 3.22, 11.63], "O72": [7.14, 7.93, 6.41], "Si74": [11.24, 1.39, 2.96], "Si77": [10.08, 10.27, 11.63], "Si78": [2.14, 1.63, 0.71], "Si81": [6.36, 2.26, 4.6], "Si83": [3.67, 9.91, 3.4], "Si85": [8.65, 3.16, 2.54], "Si86": [6.9, 6.51, 5.65], "Si88": [3.1, 10.65, 0.35], "Si89": [1.26, 11.47, 7.9], "Si90": [4.73, 2.51, 2.05], "Si92": [0.63, 3.32, 10.64], "Si94": [4.62, 6.74, 10.43], "Si95": [0.32, 3.63, 4.95], "Si96": [1.27, 9.66, 10.4], "Si98": [10.01, 1.25, 9.88], "Si99": [6.93, 2.11, 0.19], "Si100": [9.84, 5.85, 1.7], "Si102": [0.56, 2.55, 7.85], "Si103": [7.95, 9.06, 5.59], "Si105": [10.47, 10.41, 2.46], "Si106": [4.0, 5.46, 1.33], "Mg108": [7.63, 10.95, 11.04]}}, {"charge": "−1", "unpaired_electrons": 1, "carriers": "on or beside the defect", "lowest_of_the_charges_tried_at_fermi_levels": "above 2.84 eV and below 3.79 eV", "formation_energy_in_r2scan_ev": 8.18, "correction_included_in_hse06_ev": 0.45, "bonds_of_the_added_Mg": "O at 1.86, O at 1.88, O at 1.91, O at 2.19 Å", "atoms_with_most_spin": [{"atom": "O35", "spin": 0.81, "from_the_added_atom_angstrom": 2.2, "bonds": "Si at 1.66, Mg at 2.19 Å"}], "other_minima": [{"uncorrected_energy_over_this_in_hse06_ev": 0.14, "unpaired_electrons": 1}], "unpaired_electrons_tried_in_either_method": [1], "starts": {"HSE06": 3, "r²SCAN": 10}, "largest_force_ev_per_angstrom": 0.038, "relaxed_positions_of_atoms_that_moved_over_0.15_angstrom": {"O1": [2.11, 9.92, 11.87], "O2": [2.24, 9.75, 4.08], "O3": [10.9, 1.94, 10.45], "O8": [11.18, 9.22, 10.87], "O11": [3.92, 6.11, 11.75], "O14": [9.52, 6.01, 12.12], "O17": [3.81, 6.52, 9.2], "O18": [0.08, 9.43, 2.6], "O20": [6.66, 10.31, 10.0], "O22": [8.82, 4.68, 2.61], "O24": [0.37, 2.19, 3.96], "O26": [2.71, 10.87, 7.1], "O33": [1.77, 1.22, 7.62], "O34": [4.52, 4.23, 1.87], "O35": [8.67, 10.18, 11.55], "O36": [2.7, 0.66, 12.14], "O37": [7.39, 2.81, 3.93], "O39": [8.46, 1.35, 9.34], "O41": [9.11, 7.22, 2.11], "O43": [11.14, 4.43, 10.91], "O44": [3.62, 10.13, 1.89], "O45": [5.1, 8.26, 10.78], "O47": [10.51, 11.58, 3.27], "O48": [3.15, 8.31, 7.4], "O52": [1.98, 8.26, 9.84], "O56": [10.67, 1.8, 7.87], "O59": [7.54, 2.94, 1.29], "O61": [9.6, 2.16, 2.63], "O63": [8.93, 9.85, 2.09], "O64": [10.26, 11.44, 9.9], "O65": [1.18, 3.48, 8.86], "O66": [7.29, 0.94, 12.04], "O69": [4.49, 10.84, 11.42], "O71": [1.85, 3.03, 11.37], "Si74": [10.98, 1.38, 2.76], "Si77": [10.26, 10.51, 11.2], "Si79": [5.21, 9.83, 10.32], "Si85": [8.32, 3.14, 2.65], "Si88": [3.14, 10.6, 0.43], "Si92": [0.59, 3.32, 10.38], "Si99": [6.6, 1.95, 0.4], "Si102": [0.82, 2.52, 7.61], "Si105": [10.44, 10.4, 2.17], "Mg108": [7.43, 11.82, 10.82]}}, {"charge": "−2", "unpaired_electrons": 0, "lowest_of_the_charges_tried_at_fermi_levels": "above 3.79 eV", "formation_energy_in_r2scan_ev": 11.21, "correction_included_in_hse06_ev": 1.74, "bonds_of_the_added_Mg": "O at 1.88, O at 1.89, O at 1.94, O at 1.95 Å", "unpaired_electrons_tried_in_either_method": [0], "starts": {"HSE06": 2, "r²SCAN": 8}, "largest_force_ev_per_angstrom": 0.01, "relaxed_positions_of_atoms_that_moved_over_0.15_angstrom": {"O3": [10.81, 2.11, 10.48], "O5": [5.95, 3.14, 6.1], "O8": [11.16, 9.22, 10.85], "O11": [3.94, 6.11, 11.73], "O14": [9.54, 6.03, 12.12], "O16": [8.7, 8.47, 4.32], "O17": [3.8, 6.54, 9.17], "O19": [5.29, 1.79, 1.34], "O20": [6.47, 10.4, 9.74], "O22": [8.81, 4.58, 2.54], "O23": [4.07, 9.85, 8.97], "O26": [2.63, 10.85, 7.03], "O33": [1.78, 1.21, 7.62], "O34": [4.48, 4.24, 1.88], "O35": [8.72, 10.24, 11.41], "O36": [2.65, 0.65, 12.13], "O39": [8.5, 1.25, 9.32], "O41": [9.1, 7.17, 2.16], "O43": [11.22, 4.56, 10.88], "O44": [3.59, 10.12, 1.85], "O45": [5.07, 8.29, 10.76], "O48": [3.04, 8.26, 7.32], "O56": [10.7, 1.86, 7.9], "O59": [7.7, 2.69, 1.21], "O61": [9.61, 2.06, 2.79], "O63": [8.99, 9.85, 2.2], "O65": [1.24, 3.48, 8.89], "O66": [7.05, 0.86, 11.82], "O71": [1.84, 3.06, 11.39], "Si77": [10.22, 10.53, 11.21], "Si79": [5.11, 9.86, 10.22], "Si88": [3.09, 10.59, 0.39], "Si92": [0.6, 3.38, 10.38], "Si93": [3.72, 9.75, 7.44], "Si102": [0.85, 2.53, 7.64]}}], "notes_on_the_results": {"warnings": ["HSE06 often shares a hole between two O in silica, as at five of our six sites of Al there, where spin resonance finds it on one."]}}